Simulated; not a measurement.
{"formula": "K2RuO4", "space_group": "Pnma", "property": "refractive index and optical absorption", "method": {"name": "r²SCAN by independent particles, moved to HSE06's gap, without excitons, local fields, phonons or spin–orbit coupling", "program": "dft", "known_error": "We have no test on magnets, and in our tests on 54 other crystals with direct gaps over 1.2 eV, it missed the refractive index measured below the gap by 3% on average."}, "notes": ["In a magnet one shift for all transitions is crude, and those within an ion's own shell, which colour many such crystals, are missing.", "The onsets share the error of HSE06's gap. In our one test on a magnet of a 4d or 5d metal HSE06's gap was about 2 eV wider than the measured one, and in 44 magnetic insulators of 3d metals it missed by 0.7 eV on average.", "The remaining notes are on the crystal's structure and ground state.", "r²SCAN can choose the wrong magnetic order, or give one to a crystal that really has none."], "caution": "Some of these results are doubtful; see the notes after them.", "values": {"refractive_index_at_long_wavelengths": 1.87, "electronic_permittivity": 3.48, "refractive_index_at_589_nm": 1.95, "refractive_index_at_589_nm_by_polarisation": {"along a": 1.98, "along b": 1.96, "along c": 1.91}, "birefringence_at_long_wavelengths": 0.061, "birefringence_at_589_nm": 0.069, "abbe_number": null, "onset_of_direct_absorption_at_1_per_μm_eV": 2.69, "onset_above_band_gap_eV": 0.03, "onset_of_direct_absorption_at_10_per_μm_eV": 2.82, "direct_absorption_at_589_nm_per_μm": 0, "efficiency_of_an_ideal_solar_cell_0.5_μm_thick_by_direct_absorption_percent": 6.4}, "structure": {"cell": {"a": 7.75, "b": 6.07, "c": 10.66}, "sites": [["K", "4c", 0, 0.25, 0.2065], ["K", "4c", 0.1525, 0.25, 0.5677], ["Ru", "4c", 0.2117, 0.25, 0.9202], ["O", "4c", 0.3173, 0.25, 0.069], ["O", "4c", 0.4861, 0.25, 0.5644], ["O", "8d", 0.212, 0.5129, 0.3408]], "relaxed_in": "r²SCAN", "starting_structure": "a calculated one from the Materials Project"}, "ground_state": {"method": "r²SCAN", "program": "dft", "energy_above_hull_meV_per_atom": 33, "magnetic_order": "antiferromagnetic"}, "notes_on_the_results": {"notes": ["Every transition is moved up by 1.33 eV, which makes the least direct gap 2.66 eV, as in HSE06. That is also its band gap.", "The transition across r²SCAN's least direct gap is forbidden or nearly so: its Kane energy 2|p|²/m is under 0.01 eV. The first transition at that point whose mean Kane energy is 1 eV or more lies 2.30 eV higher.", "The polarisations' onsets lie close together: their spread, from where one reaches 1 per μm to where all do, is 0.02 eV.", "Up to 10 eV, the mean ε₂, smoothed, has 6 peaks, of which the lowest in energy and the most prominent are 1.0 at 2.8 eV, 5.4 at 5.1 eV, 5.3 at 6.5 eV and 4.8 at 7.3 eV.", "The mean index rises by 0.1148 from 656 to 486 nm, for an Abbe number of 8.3, which doesn't count, since the crystal absorbs at or near those wavelengths.", "Sunlight (AM1.5G) offers 4.4 mA/cm² above the band gap of 2.66 eV, of which a film 500 nm thick on a mirror, with no reflection at its front, absorbs 2.9. With only the radiative loss of a perfect absorber with that gap, a film's efficiency would be 6.4%.", "The order of its spins splits polarisations that the given structure makes alike, so the spread of the onsets is unsure, and the birefringence may owe something to that order.", "The remaining notes are on the crystal's structure and ground state.", "The crystal lies 33 meV per atom above another structure of this formula, one built by analogy with a form of Na₂RuO₄, in space group P2_1/c.", "Without a U, the gap in r²SCAN of a compound with moments on an open d shell can be several times too narrow.", "The ground state leaves out spin–orbit coupling, which is strong on Ru, and can change or remove the moments, and with them the order and any gap."]}, "run_times": {"this_property": ["HSE06 single point with band energies (56 atoms, 4 k-points, bands at 9 k-points, spin-polarised): 2.0 min on 32 vCPUs (AMD EPYC).", "r²SCAN single point with independent-particle optics, 2 runs (56 atoms, 48 k-points, spin-polarised): 1.8 min (1 k-point for the optics, 115 empty bands) and 95 min (238 empty bands) on 16 vCPUs (AMD EPYC).", "Together these used 27 vCPU-hours."]}}